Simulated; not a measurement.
{"formula": "CdMnIn2Cl6", "space_group": "R-3", "property": "refractive index and optical absorption", "method": {"name": "r²SCAN+U+rVV10 by independent particles, moved to HSE06's gap, without excitons, local fields, phonons or spin–orbit coupling", "program": "dft", "known_error": "We have no test on magnets, and in our tests on 54 other crystals with direct gaps over 1.2 eV, it missed the refractive index measured below the gap by 3% on average."}, "notes": ["In a magnet one shift for all transitions is crude, and those within an ion's own shell, which colour many such crystals, are missing.", "Spin–orbit coupling, which is left out, may change the gap and this spectrum.", "The onsets share the error of HSE06's gap. We have no test on such magnets, and in our tests on 44 magnetic insulators of 3d metals HSE06 missed the measured gap by 0.7 eV on average.", "The remaining notes are on the crystal's structure and ground state.", "In our tests on five chlorides and bromides, the gap in r²SCAN with a U was up to 1.5 eV too narrow.", "r²SCAN+U+rVV10 can choose the wrong magnetic order, or give one to a crystal that really has none."], "caution": "Some of these results are doubtful; see the notes after them.", "structure": {"cell": {"a": 7.2, "c": 17.179}, "sites": [["Cd", "3a", 0, 0, 0], ["Mn", "3b", 0, 0, 0.5], ["In", "6c", 0, 0, 0.2538], ["Cl", "18f", 0.0083, 0.4437, 0.2496]], "relaxed_in": "r²SCAN+U+rVV10 (U = 1.7 eV on Mn)", "starting_structure": "a calculated one from the Alexandria database"}, "values": {"refractive_index_at_long_wavelengths": 2.03, "electronic_permittivity": 4.14, "refractive_index_at_589_nm": 2.11, "refractive_index_at_589_nm_by_polarisation": {"across c": 2.11, "along c": 2.09}, "birefringence_at_long_wavelengths": 0.02, "birefringence_at_589_nm": 0.02, "abbe_number": 20, "onset_of_direct_absorption_at_1_per_μm_eV": 4.35, "onset_above_band_gap_eV": 0.77, "onset_of_direct_absorption_at_10_per_μm_eV": 4.48, "direct_absorption_at_589_nm_per_μm": 0, "efficiency_of_an_ideal_solar_cell_0.5_μm_thick_by_direct_absorption_percent": 0.0}, "ground_state": {"method": "r²SCAN+U+rVV10", "program": "dft", "energy_above_hull_meV_per_atom": 31, "magnetic_order": "antiferromagnetic"}, "notes_on_the_results": {"notes": ["Every transition is moved up by 0.59 eV, which makes the least direct gap 3.62 eV, as in HSE06. The band gap in HSE06 is 3.58 eV, and without phonons nothing is absorbed between the two.", "The transition across r²SCAN+U+rVV10's least direct gap is forbidden or nearly so: its Kane energy 2|p|²/m is under 0.01 eV. The first transition at that point whose mean Kane energy is 1 eV or more lies 0.82 eV higher.", "Direct absorption that is under 1 per μm, but can still matter in a thick piece, begins at the least direct gap of 3.62 eV.", "The polarisations' onsets lie close together: their spread, from where one reaches 1 per μm to where all do, is 0.06 eV.", "Up to 11 eV, the mean ε₂, smoothed by 0.1 eV, has a peak of 6.4 at 6.2 eV.", "The order of its spins splits polarisations that the given structure makes alike, so the spread of the onsets is unsure, and the birefringence may owe something to that order."]}, "run_times": {"this_property": ["HSE06 single point with band energies (20 atoms, 18 k-points, bands at 7 k-points, spin-polarised): 88 s on 32 vCPUs (Intel Xeon).", "r²SCAN+U+rVV10 single point with independent-particle optics (20 atoms, 108 k-points, 206 bands, k·p interpolation between the k-points, spin-polarised): 3.7 min on 16 vCPUs (Intel Xeon).", "r²SCAN+U+rVV10 single point with independent-particle optics (20 atoms, 108 k-points, 1 k-point for the optics, 51 empty bands, spin-polarised): 75 s on 16 vCPUs (Intel Xeon).", "Together these used 2.1 vCPU-hours."]}}